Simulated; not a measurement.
{"formula": "HfMnGe", "space_group": "P-62m", "property": "orbital make-up of the electronic states", "method": {"name": "r²SCAN, with Löwdin's projections of the states", "program": "our DFT code", "known_error": "In our tests on 61 crystals, our DFT code and VASP agreed within 0.05 eV on a centre and 1 point on a share nine times in ten, but another choice of orbitals often changes a share by 10 to 60% of itself, and typically moves a centre by 0.1 eV, or by 0.3 for an early metal's d and 0.7 for a metal's p."}, "notes": ["Our DFT code projects the states on free atoms' orbitals, made orthogonal by Löwdin's method, and our own script averages over energy, so counts and shares are approximate.", "A shell's centre is the mean energy of the middle 80% of its filled states, over all its element's atoms, and its marks are the means around their 10% and 90% points. Its count includes its share of the bonds, so a formally empty shell has one too.", "Energies are from the Fermi level, and states are counted down to −12 eV, or −17 for Hf 5d, Ge 4s and Ge 4p. A shell may have gaps between its marks, so its centre is a mean and needn't be a level. Weight in a distant band can pull a mark far out, and the centre too.", "Densities of states are of both spins, and are converged to about 5%, except beside narrow peaks and in dips. Those at the Fermi level are averaged over about 0.1 eV, so beside a steep edge they take in its tail.", "The rest of the states lies in shells that aren't named, such as most elements' outer s, or in no orbital, as between the atoms. Most metals' empty p shells aren't projected on, so their neighbours' counts and shares take in part of that weight.", "These states are calculated without spin–orbit coupling, which would split Hf 5d.", "The remaining notes are on the crystal's structure and ground state.", "r²SCAN can give a metal moments that are too large, or that the real one lacks, and can choose the wrong order.", "r²SCAN's large moments on Mn made several metals' volumes over 5% too large in our tests."], "structure": {"cell": {"a": 6.756, "c": 3.771}, "sites": [["Hf", "3f", 0.4121, 0, 0], ["Mn", "3g", 0.7521, 0, 0.5], ["Ge", "1a", 0, 0, 0], ["Ge", "2d", "1/3", "2/3", 0.5]], "relaxed_in": "r²SCAN", "starting_structure": "a calculated one from the Materials Project"}, "values": {"filled_shells": {"Hf 5d": {"electrons_per_atom": 3.2, "centre_eV": -2.31, "lower_mark_eV": -6.8, "upper_mark_eV": -0.5}, "Mn 3d": {"electrons_per_atom": 5.7, "centre_eV": -2.54, "lower_mark_eV": -4.2, "upper_mark_eV": -0.7}, "Ge 4s": {"electrons_per_atom": 1.3, "centre_eV": -9.49, "lower_mark_eV": -10.5, "upper_mark_eV": -6.1}, "Ge 4p": {"electrons_per_atom": 3.3, "centre_eV": -3.41, "lower_mark_eV": -5.5, "upper_mark_eV": -1.2}}, "states_at_the_fermi_level_per_eV_per_atom": 0.39, "mean_states_per_eV_per_atom_in_ranges_from_the_fermi_level": {"−1.5 to 0 eV": 0.73, "−0.3 to 0 eV": 0.51, "0 to 0.3 eV": 0.25, "0 to 1.5 eV": 0.55}, "shares_at_the_fermi_level_percent": {"Hf 5d": 41, "Mn 3d": 38, "Ge 4p": 14, "Ge 4s": 1, "the rest": 6}, "states_at_the_fermi_level_per_eV_per_atom_of_its_element": {"Hf 5d": 0.48, "Mn 3d": 0.45, "Ge 4s": 0.009, "Ge 4p": 0.17}}, "ground_state": {"method": "r²SCAN", "program": "our DFT code", "energy_above_hull_meV_per_atom": 0, "magnetic_order": "ferromagnetic"}, "notes_on_the_results": {"notes": ["Within 1.5 eV of the Fermi level the density of states, per eV and atom and averaged over about 0.1 eV, is highest (1.39) at +1.10 eV. Within 1.5 eV of the Fermi level it is lowest (0.18) at +0.30 eV."]}, "run_times": {"this_property": ["Our DFT code, r²SCAN single point with density of states (9 atoms, 360 k-points, 2,057-point k-mesh for the density of states, spin-polarised): 32 s on 16 vCPUs (AMD EPYC)."]}}